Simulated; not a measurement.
{"formula": "NiAl2O4", "space_group": "Cm", "property": "electric field gradients and quadrupole couplings", "method": {"name": "r²SCAN+U (U = 2.4 eV on Ni)", "program": "our DFT code", "known_error": "In our tests on 74 crystals, none a known magnet or with a U, 83 quadrupole couplings lay typically 10% from the measured ones, but small ones can be far off, and in four salts with nearly degenerate d orbitals Fe's Mössbauer splittings were mostly 1.6 to 3 times too large."}, "notes": ["The gradients are for atoms at rest. Vzz is the tensor's principal value of largest size. A coupling is the size of eQVzz/h, for the isotope's tabulated quadrupole moment Q (Stone, IAEA, INDC(NDS)-0833, 2021). A site's number counts its element's sites in the structure's order.", "The gradients are those of the magnetic state, whose order, uneven filling of the orbitals or slight distortion can give a site a gradient or an asymmetry that the structure's symmetry forbids. Where it makes a site's atoms differ, the largest is given. An NQR line leaves out the hyperfine field of that order, which would split it.", "The remaining notes are on the crystal's structure and ground state.", "In our tests on oxides of divalent Mn or Ni, the gap in r²SCAN with a U was mostly too narrow, by up to 1.8 eV.", "r²SCAN+U can choose the wrong magnetic order, or give one to a crystal that really has none."], "caution": "Some of these results are doubtful; see the notes after them.", "values": {"sites": {"Ni1": {"Vzz_1e21_V_per_m2": 2.41, "asymmetry": 0.08, "isotope": "61Ni", "quadrupole_coupling_size_MHz": 9.44, "highest_NQR_line_MHz": 4.73}, "Ni2": {"Vzz_1e21_V_per_m2": -5.47, "asymmetry": 0.48, "isotope": "61Ni", "quadrupole_coupling_size_MHz": 21.4, "highest_NQR_line_MHz": 11.1}, "Ni3": {"Vzz_1e21_V_per_m2": 2.81, "asymmetry": 0.07, "isotope": "61Ni", "quadrupole_coupling_size_MHz": 11.0, "highest_NQR_line_MHz": 5.51}, "Ni4": {"Vzz_1e21_V_per_m2": -0.84, "asymmetry": 0.14, "isotope": "61Ni", "quadrupole_coupling_size_MHz": 3.28, "highest_NQR_line_MHz": 1.65}, "Ni5": {"Vzz_1e21_V_per_m2": -6.09, "asymmetry": 0.31, "isotope": "61Ni", "quadrupole_coupling_size_MHz": 23.9, "highest_NQR_line_MHz": 12.1}, "Ni6": {"Vzz_1e21_V_per_m2": -0.48, "asymmetry": 0.53, "isotope": "61Ni", "quadrupole_coupling_size_MHz": 1.86, "highest_NQR_line_MHz": 0.975}, "Ni7": {"Vzz_1e21_V_per_m2": 3.16, "asymmetry": 0.01, "isotope": "61Ni", "quadrupole_coupling_size_MHz": 12.4, "highest_NQR_line_MHz": 6.18}, "Ni8": {"Vzz_1e21_V_per_m2": 2.95, "asymmetry": 0.09, "isotope": "61Ni", "quadrupole_coupling_size_MHz": 11.5, "highest_NQR_line_MHz": 5.78}, "Al1": {"Vzz_1e21_V_per_m2": 0.68, "asymmetry": 0.14, "Vzz_axis": "at 83° to its shortest bond (to O)", "isotope": "27Al", "quadrupole_coupling_size_MHz": 2.42, "highest_NQR_line_MHz": 0.723}, "Al2": {"Vzz_1e21_V_per_m2": 0.75, "asymmetry": 0.81, "Vzz_axis": "at 81° to its shortest bond (to O)", "isotope": "27Al", "quadrupole_coupling_size_MHz": 2.66, "highest_NQR_line_MHz": 0.726}, "Al3": {"Vzz_1e21_V_per_m2": 0.75, "asymmetry": 0.22, "Vzz_axis": "at 79° to its shortest bond (to O)", "isotope": "27Al", "quadrupole_coupling_size_MHz": 2.64, "highest_NQR_line_MHz": 0.786}, "Al4": {"Vzz_1e21_V_per_m2": -0.7, "asymmetry": 0.27, "Vzz_axis": "at 27° to its shortest bond (to O)", "isotope": "27Al", "quadrupole_coupling_size_MHz": 2.47, "highest_NQR_line_MHz": 0.73}, "Al5": {"Vzz_1e21_V_per_m2": 0.87, "asymmetry": 0.65, "Vzz_axis": "at 81° to its shortest bond (to O)", "isotope": "27Al", "quadrupole_coupling_size_MHz": 3.1, "highest_NQR_line_MHz": 0.868}, "Al6": {"Vzz_1e21_V_per_m2": 0.73, "asymmetry": 0.34, "Vzz_axis": "at 81° to its shortest bond (to O)", "isotope": "27Al", "quadrupole_coupling_size_MHz": 2.57, "highest_NQR_line_MHz": 0.755}, "Al7": {"Vzz_1e21_V_per_m2": -0.41, "asymmetry": 0.46, "Vzz_axis": "at 53° to its shortest bond (to O)", "isotope": "27Al", "quadrupole_coupling_size_MHz": 1.44, "highest_NQR_line_MHz": 0.415}, "Al8": {"Vzz_1e21_V_per_m2": 0.75, "asymmetry": 0.43, "Vzz_axis": "towards a neighbouring O", "isotope": "27Al", "quadrupole_coupling_size_MHz": 2.66, "highest_NQR_line_MHz": 0.772}, "Al9": {"Vzz_1e21_V_per_m2": -1.64, "asymmetry": 0.81, "Vzz_axis": "towards a neighbouring O", "isotope": "27Al", "quadrupole_coupling_size_MHz": 5.8, "highest_NQR_line_MHz": 1.58}, "Al10": {"Vzz_1e21_V_per_m2": -1.38, "asymmetry": 0.15, "Vzz_axis": "at 15° to its shortest bond (to O)", "isotope": "27Al", "quadrupole_coupling_size_MHz": 4.9, "highest_NQR_line_MHz": 1.46}, "Al11": {"Vzz_1e21_V_per_m2": 1.18, "asymmetry": 0.57, "Vzz_axis": "at 84° to its shortest bond (to O)", "isotope": "27Al", "quadrupole_coupling_size_MHz": 4.17, "highest_NQR_line_MHz": 1.18}, "Al12": {"Vzz_1e21_V_per_m2": 1.82, "asymmetry": 0.62, "Vzz_axis": "towards a neighbouring O", "isotope": "27Al", "quadrupole_coupling_size_MHz": 6.46, "highest_NQR_line_MHz": 1.82}, "O1": {"Vzz_1e21_V_per_m2": 2.02, "asymmetry": 0.39, "isotope": "17O", "quadrupole_coupling_size_MHz": 1.25, "highest_NQR_line_MHz": 0.365}, "O2": {"Vzz_1e21_V_per_m2": 3.66, "asymmetry": 0.39, "isotope": "17O", "quadrupole_coupling_size_MHz": 2.26, "highest_NQR_line_MHz": 0.66}, "O3": {"Vzz_1e21_V_per_m2": 3.83, "asymmetry": 0.47, "isotope": "17O", "quadrupole_coupling_size_MHz": 2.37, "highest_NQR_line_MHz": 0.684}, "O4": {"Vzz_1e21_V_per_m2": 0.78, "asymmetry": 0.01, "isotope": "17O", "quadrupole_coupling_size_MHz": 0.483, "highest_NQR_line_MHz": 0.145}, "O5": {"Vzz_1e21_V_per_m2": 2.3, "asymmetry": 0.46, "isotope": "17O", "quadrupole_coupling_size_MHz": 1.42, "highest_NQR_line_MHz": 0.411}, "O6": {"Vzz_1e21_V_per_m2": 4.09, "asymmetry": 0.4, "isotope": "17O", "quadrupole_coupling_size_MHz": 2.53, "highest_NQR_line_MHz": 0.738}, "O7": {"Vzz_1e21_V_per_m2": 3.89, "asymmetry": 0.52, "isotope": "17O", "quadrupole_coupling_size_MHz": 2.41, "highest_NQR_line_MHz": 0.688}, "O8": {"Vzz_1e21_V_per_m2": 1.34, "asymmetry": 0.59, "isotope": "17O", "quadrupole_coupling_size_MHz": 0.828, "highest_NQR_line_MHz": 0.235}, "O9": {"Vzz_1e21_V_per_m2": 4.76, "asymmetry": 0.12, "isotope": "17O", "quadrupole_coupling_size_MHz": 2.95, "highest_NQR_line_MHz": 0.882}, "O10": {"Vzz_1e21_V_per_m2": 3.23, "asymmetry": 0.56, "isotope": "17O", "quadrupole_coupling_size_MHz": 2.0, "highest_NQR_line_MHz": 0.57}, "O11": {"Vzz_1e21_V_per_m2": 3.72, "asymmetry": 0.57, "isotope": "17O", "quadrupole_coupling_size_MHz": 2.3, "highest_NQR_line_MHz": 0.654}, "O12": {"Vzz_1e21_V_per_m2": 3.99, "asymmetry": 0.4, "isotope": "17O", "quadrupole_coupling_size_MHz": 2.47, "highest_NQR_line_MHz": 0.72}, "O13": {"Vzz_1e21_V_per_m2": 3.44, "asymmetry": 0.53, "isotope": "17O", "quadrupole_coupling_size_MHz": 2.13, "highest_NQR_line_MHz": 0.61}, "O14": {"Vzz_1e21_V_per_m2": 4.27, "asymmetry": 0.08, "isotope": "17O", "quadrupole_coupling_size_MHz": 2.64, "highest_NQR_line_MHz": 0.792}, "O15": {"Vzz_1e21_V_per_m2": 3.05, "asymmetry": 0.64, "isotope": "17O", "quadrupole_coupling_size_MHz": 1.89, "highest_NQR_line_MHz": 0.53}, "O16": {"Vzz_1e21_V_per_m2": 3.79, "asymmetry": 0.38, "isotope": "17O", "quadrupole_coupling_size_MHz": 2.35, "highest_NQR_line_MHz": 0.686}, "O17": {"Vzz_1e21_V_per_m2": 3.83, "asymmetry": 0.26, "isotope": "17O", "quadrupole_coupling_size_MHz": 2.37, "highest_NQR_line_MHz": 0.702}, "O18": {"Vzz_1e21_V_per_m2": 3.98, "asymmetry": 0.33, "isotope": "17O", "quadrupole_coupling_size_MHz": 2.47, "highest_NQR_line_MHz": 0.724}, "O19": {"Vzz_1e21_V_per_m2": 2.72, "asymmetry": 0.42, "isotope": "17O", "quadrupole_coupling_size_MHz": 1.69, "highest_NQR_line_MHz": 0.489}, "O20": {"Vzz_1e21_V_per_m2": 3.11, "asymmetry": 0.34, "isotope": "17O", "quadrupole_coupling_size_MHz": 1.93, "highest_NQR_line_MHz": 0.565}, "O21": {"Vzz_1e21_V_per_m2": 4.09, "asymmetry": 0.29, "isotope": "17O", "quadrupole_coupling_size_MHz": 2.53, "highest_NQR_line_MHz": 0.747}, "O22": {"Vzz_1e21_V_per_m2": 3.56, "asymmetry": 0.28, "isotope": "17O", "quadrupole_coupling_size_MHz": 2.2, "highest_NQR_line_MHz": 0.651}, "O23": {"Vzz_1e21_V_per_m2": 2.85, "asymmetry": 0.31, "isotope": "17O", "quadrupole_coupling_size_MHz": 1.76, "highest_NQR_line_MHz": 0.519}, "O24": {"Vzz_1e21_V_per_m2": 3.52, "asymmetry": 0.33, "isotope": "17O", "quadrupole_coupling_size_MHz": 2.18, "highest_NQR_line_MHz": 0.64}}}, "structure": {"cell": {"a": 9.906, "b": 5.709, "c": 18.808, "beta": 100.23}, "sites": [["Ni", "2a", 0, 0, 0], ["Ni", "2a", 0.0315, 0, 0.5958], ["Ni", "2a", 0.1212, 0, 0.875], ["Ni", "2a", 0.244, 0, 0.7508], ["Ni", "2a", 0.2861, 0, 0.3407], ["Ni", "2a", 0.4993, 0, 0.4992], ["Ni", "2a", 0.7543, 0, 0.2489], ["Ni", "2a", 0.8789, 0, 0.1252], ["Al", "2a", 0.2293, 0, 0.1585], ["Al", "2a", 0.3731, 0, 0.6221], ["Al", "2a", 0.4717, 0, 0.9083], ["Al", "2a", 0.5278, 0, 0.0907], ["Al", "2a", 0.6295, 0, 0.3719], ["Al", "2a", 0.721, 0, 0.6543], ["Al", "2a", 0.771, 0, 0.8438], ["Al", "2a", 0.9787, 0, 0.4047], ["Al", "4b", 0.0069, 0.2518, 0.2491], ["Al", "4b", 0.2499, 0.2502, 0.0004], ["Al", "4b", 0.2534, 0.2458, 0.4991], ["Al", "4b", 0.495, 0.2519, 0.7513], ["O", "2a", 0.0487, 0, 0.7005], ["O", "2a", 0.0688, 0, 0.1929], ["O", "2a", 0.1957, 0, 0.0594], ["O", "2a", 0.2032, 0, 0.5576], ["O", "2a", 0.3064, 0, 0.445], ["O", "2a", 0.3096, 0, 0.9415], ["O", "2a", 0.4404, 0, 0.8088], ["O", "2a", 0.4628, 0, 0.3071], ["O", "2a", 0.5513, 0, 0.6875], ["O", "2a", 0.5606, 0, 0.1871], ["O", "2a", 0.6899, 0, 0.0572], ["O", "2a", 0.696, 0, 0.5569], ["O", "2a", 0.804, 0, 0.9412], ["O", "2a", 0.8102, 0, 0.4383], ["O", "2a", 0.9289, 0, 0.8085], ["O", "2a", 0.9503, 0, 0.3077], ["O", "4b", 0.0731, 0.2528, 0.9411], ["O", "4b", 0.0775, 0.2598, 0.436], ["O", "4b", 0.1752, 0.2708, 0.3107], ["O", "4b", 0.1713, 0.255, 0.809], ["O", "4b", 0.3196, 0.2393, 0.6862], ["O", "4b", 0.3302, 0.2464, 0.1914], ["O", "4b", 0.4212, 0.2314, 0.5618], ["O", "4b", 0.4263, 0.2475, 0.0576]], "relaxed_in": "r²SCAN+U (U = 2.4 eV on Ni)", "starting_structure": "a calculated one from the Materials Project"}, "ground_state": {"method": "r²SCAN+U", "program": "our DFT code", "energy_above_hull_meV_per_atom": 36, "magnetic_order": "antiferromagnetic"}, "notes_on_the_results": {"notes": ["By Löwdin's projections, Al10's p orbital along the axis of Vzz holds 0.44 electrons, and the two across it 0.43 each on average; Al12's p orbital along the axis of Vzz holds 0.42 electrons, and the two across it 0.44 each on average; Al9's p orbital along the axis of Vzz holds 0.45 electrons, and the two across it 0.43 each on average. These counts move charge from anions to cations, so they compare only between sites with like neighbours, and to about 0.03 electron. In our tests an imbalance of under 0.2 electron followed the gradient poorly.", "The gradient at Ni1, Ni2, Ni3, Ni4, Ni5, Ni6, Ni7 and Ni8 is less sure than the known error says. In our repeats of gradients over 0.3 × 10²¹ V/m² that passed our other checks, our DFT code's and VASP's sizes differed by over a quarter at 17 of 48 sites of Ni and 12 of 44 of Ir, against 4% of all others.", "Where the asymmetry is near 1, Vzz's sign and axis say little.", "The remaining notes are on the crystal's structure and ground state.", "The crystal lies 36 meV per atom above another structure of this formula, one from OQMD in space group P4_122.", "The electrons with a U may settle in several states, and this is the lowest that a search found in this cell."]}, "run_times": {"this_property": ["Our DFT code, r²SCAN+U single point with electric field gradients (112 atoms, 49 k-points, spin-polarised): 21 min on 16 vCPUs (AMD EPYC).", "Our DFT code, r²SCAN+U single point (112 atoms, 49 k-points, spin-polarised): 25 min on 16 vCPUs (AMD EPYC).", "Together these used 12 vCPU-hours."]}}